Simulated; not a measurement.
{"formula": "Zr5Si3", "space_group": "P6_3/mcm", "property": "sound speeds, the Debye temperature, and rough estimates of the thermal conductivity", "method": {"name": "Christoffel's equation for sound, starting from the crystal as relaxed in LAK", "program": "VASP 6.6.1", "run_in": "LAK", "by_quantity": ["Debye temperature, longitudinal speed of sound, transverse speed of sound: LAK, from the elastic constants"], "in_general": "The elastic constants, from strained cells in the ground state's own method, give the speeds and the Debye temperature. Cahill's model gives the conductivity of a glass, and Slack's formula a rough one for the crystal, with no scattering calculated and the anharmonicity guessed from Poisson's ratio. In our test on 51 measured crystals, with r²SCAN's elastic constants, Slack's was typically off by a factor of 2.6, either way. The ground state's own program gives the stresses. Our own scripts fit the elastic constants to them, and apply the published formulas."}, "structure": {"cell": {"a": 8.059, "c": 5.636}, "sites": [["Zr", "4d", "1/3", "2/3", 0], ["Zr", "6g", 0.2544, 0, 0.25], ["Si", "6g", 0.6108, 0, 0.25]], "relaxed_in": "LAK", "starting_structure": "a measured one from the Crystallography Open Database"}, "values": {"longitudinal_sound_speed_of_a_polycrystal_in_km/s": 6.67, "shear_sound_speed_of_a_polycrystal_in_km/s": 4.0, "Debye_mean_of_the_sound_speeds_in_km/s": 4.42, "highest_sound_speed_in_any_direction_in_km/s": 6.92, "lowest_sound_speed_in_any_direction_in_km/s": 3.85, "acoustic_impedance_of_a_polycrystal_in_MRayl": 37.8, "Debye_temperature_from_the_elastic_constants_in_K": 487, "least_lattice_thermal_conductivity_at_300_K_by_Cahill's_model_in_W/(m_K)": 0.96, "lattice_thermal_conductivity_at_300_K_by_Slack's_formula_in_W/(m_K)": null}, "notes_on_the_results": {"notes": ["Sound, from the elastic constants by VASP's LAK: in a polycrystal 6.67 km/s lengthwise and 4.00 in shear, from a bulk modulus of 131 GPa, a shear modulus of 90.6 GPa and a density of 5.66 g/cm³. Its acoustic impedance is 37.8 MRayl.", "The three waves' speeds in km/s are 6.92, 4.01 and 3.85 along a; 6.58, 3.85 and 3.85 along c. Over all directions they range from 3.85 to 6.92.", "Debye temperature: 487 K, from a mean speed of 4.42 km/s, which is over the single crystal's directions and weights the slowest waves most.", "Cahill's model gives 0.96 W/(m K) at 300 K for the conductivity that its lattice would have as a glass, which is roughly the least that it could have.", "In LAK it is a metal, whose electrons carry and scatter heat, so Slack's estimate is left out."]}, "run_times": {"this_calculation": ["The learned potential PET-OMat, finite-difference Hessian to precondition DFT's relaxation, 4 runs (16 atoms): 10 to 12 s each on 4 vCPUs (Intel Xeon), summing to 44 s.", "VASP, LAK relaxation in a fixed cell for the elastic constants, 2 runs (16 atoms, 490 k-points, 3 steps): 11 to 13 min each on 16 vCPUs.", "VASP, LAK relaxation in a fixed cell for the elastic constants, 2 runs (16 atoms, 490 k-points): 18 min (4 steps) and 24 min (3 steps) on 32 vCPUs.", "Together these used 28 vCPU-hours."]}}